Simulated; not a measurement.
{"formula": "Mg2SnO4", "space_group": "Imma", "property": "point defect", "of": {"defect": "Nd on Mg's site", "site": ["Mg", "4e", 0, 0.25, 0.6371]}, "method": {"name": "r²SCAN supercell at one k-point, searched from several starting structures in PBEsol, corrected for its size, and set against HSE06's band edges, with the 4f electrons of Nd held in the core, as many as Nd³⁺ has", "program": "VASP 6.6.1, with our DFT code for the band edges and the permittivity, and pydefect 0.10.1 for the correction", "known_error": "This sort of defect wasn't checked systematically, but donors' levels deeper than 0.1 eV were 0.4 eV from measured ones on average, and anion vacancies' 0.6 eV; any level at which the 4f shell of Nd gains or loses an electron is missing, and so is any charge that needs one; formation energies were 0.5 eV off for Schottky and Frenkel pairs, nearly all in halides, and a like calculation of neutral oxygen vacancies was 0.8 eV off."}, "notes": ["Charges from +1 to −1 were calculated, in a supercell of 84 atoms whose images lie 10.5 Å apart. There, at one mean-value k-point, away from Γ, VASP relaxed twelve defect structures with PBEsol, and then, with r²SCAN, the best at each charge that the defect held. A relaxation stops, often at its first step in the second functional, once it is predicted to gain under 4 meV more in the first or 8 meV in the second, and that gain is counted. One that runs out of steps may have up to 50 meV left. The size correction (after Kumagai and Oba) uses a static permittivity of 7.5 to 8.8 by axis. Of two sites it is on the one that is lowest at a charge of +1, by 1.23 eV in PBEsol. Its other charges were started only there, and on another site its levels may differ.", "The remaining notes are on the crystal's structure and ground state.", "The gap in r²SCAN is typically 20 to 30% too narrow, by our tests."], "caution": "Some of these results are doubtful; see the notes after them.", "values": {"host_band_gap_eV": 4.48, "stable_charges": [1, 0], "transition_levels": [{"charges": "+1/0", "above_valence_band_eV": 4.41, "below_conduction_band_eV": 0.07, "kind": "shallow donor"}], "formation_energy_with_fermi_level_at_valence_band_top_eV": {"+1": -1.73, "0": 2.68}, "formation_energy_with_fermi_level_in_mid_gap_eV": 0.51, "growth_for_these_energies": {"favours_the_defect": "most", "chemical_potentials_from_elements_at_0_K_eV": {"Nd": -5.5, "Mg": -3.14}, "in_equilibrium_with": ["elemental Sn", "solid MgO from the Materials Project", "solid Nd₂Sn₂O₇ from the Materials Project"]}}, "structure": {"cell": {"a": 6.046, "b": 6.216, "c": 8.596}, "sites": [["Mg", "4c", 0.25, 0.25, 0.25], ["Mg", "4e", 0, 0.25, 0.6371], ["Sn", "4a", 0, 0, 0], ["O", "8h", 0, 0.0181, 0.2357], ["O", "8i", 0.2334, 0.25, 0.0037]], "relaxed_in": "r²SCAN", "starting_structure": "a calculated one from the Materials Project"}, "ground_state": {"method": "r²SCAN", "program": "our DFT code", "energy_above_hull_meV_per_atom": 10, "magnetic_order": "none"}, "notes_on_the_results": {"notes": ["Aligned by the mean electrostatic potential, HSE06's valence-band top lies 0.81 eV below r²SCAN's, and its conduction-band bottom 0.20 eV above r²SCAN's, whose gap is 3.47 eV with the supercell's settings. These values leave out spin–orbit coupling, which hardly changes the ground state's gap. Unless it is said below, a deep level stays put while those edges move, so its depth changes by that edge's shift.", "The level (+1/0) is shallow: no deeper state of its electron was found by a search that began in PBEsol, and a hydrogen-like model with a calculated band mass of 0.33 free-electron masses binds it by roughly 0.069 eV.", "At a charge of +1, it has 4 O at 2.19 to 2.22 Å, where Mg had 4 O at 2.00 Å.", "The 4f electrons of Nd are held in the core, so any band edge, level or trapping that they would bring is left out. At a charge of −1 the extra electrons spread widely from each of the search's usual starting structures that settled in PBEsol, whose conduction band lies too low. So four distorted starting structures were relaxed again at a k-point where that band lies 0.92 eV higher. The lowest structure that kept those electrons localised was relaxed in r²SCAN at the usual k-point, and kept them there too.", "With the Fermi level at the valence-band top, the formation energy is 8.24 eV at a charge of −1. By these runs that charge is never stable, and in a larger cell the defect may not keep it.", "O₂ is taken as no richer than at 1000 K and 1 bar, and all else is at 0 K. With the Fermi level less than 1.73 eV above the valence-band top its energy is below zero, so it would form until it had pushed the Fermi level back.", "Only the nearest neighbours are listed, so longer bonds may be left out. HSE06 often makes so wide a gap too narrow, by a few tenths of an eV or, in the widest, by over 2 eV, so levels may lie further from one edge or both than is given, and one just inside the true gap may be missed. The edges' error also passes into the formation energies of charged states, and of those with a shallow or localised carrier.", "The remaining notes are on the crystal's structure and ground state.", "The crystal lies 10 meV per atom above another structure of this formula, one from Alexandria in space group P4_122."]}, "run_times": {"this_property": ["Our DFT code, r²SCAN single point (14 atoms, 4×4×4 k-mesh): 9 s on 4 vCPUs (AMD EPYC).", "Our DFT code, HSE06 single point with band energies (14 atoms, 3×3×3 k-mesh, bands at 1 k-point): 14 s on 16 vCPUs (AMD EPYC).", "Our DFT code, r²SCAN single point with band energies (14 atoms, 5×5×5 k-mesh, bands at 4 k-points): 11 s on 4 vCPUs (AMD EPYC).", "Our DFT code, r²SCAN DFPT Γ-point phonons, permittivity and Born charges with their ground state (14 atoms, 4×4×4 k-mesh, further k-points of its own for the field's response): 23 s on 16 vCPUs (AMD EPYC).", "pydefect, finite-size charge corrections, 18 runs: 2 to 4 s each on 4 vCPUs (AMD EPYC), summing to 61 s.", "Its runs, timed or not, include those on the perfect crystal, and any on an element, but not those behind its hull of competing phases."]}}